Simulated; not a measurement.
{"formula": "Na3B7O12", "space_group": "P-1", "property": "refractive index and optical absorption", "method": {"name": "r²SCAN by independent particles, moved to HSE06's gap, without excitons, local fields, phonons or spin–orbit coupling", "program": "dft", "known_error": "In our tests on 54 crystals with direct gaps over 1.2 eV, it missed the refractive index measured below the gap by 3% on average, while Abbe numbers were about a quarter too high, and absorption near the edge was often only half the measured."}, "notes": ["The onsets share the error of HSE06's gap. In our tests on 19 crystals other than halides to which it gave over 6 eV, HSE06 missed the measured gap, mostly an edge of absorption, by 0.65 eV on average, and was usually too narrow.", "The remaining notes are on the crystal's structure and ground state.", "The gap in r²SCAN is typically 20 to 30% too narrow, by our tests."], "values": {"refractive_index_at_long_wavelengths": 1.52, "electronic_permittivity": 2.31, "refractive_index_at_589_nm": 1.53, "refractive_index_at_589_nm_by_polarisation": {"at 34° from c": 1.51, "at 43° from a": 1.53, "at 43° from b": 1.55}, "birefringence_at_long_wavelengths": 0.044, "birefringence_at_589_nm": 0.045, "abbe_number": 84, "onset_of_direct_absorption_at_1_per_μm_eV": 7.44, "onset_above_band_gap_eV": 0.72, "onset_of_direct_absorption_at_10_per_μm_eV": 8.61, "direct_absorption_at_589_nm_per_μm": 0, "efficiency_of_an_ideal_solar_cell_0.5_μm_thick_by_direct_absorption_percent": 0.0}, "structure": {"cell": {"a": 6.649, "b": 8.226, "c": 8.867, "alpha": 95.55, "beta": 100.54, "gamma": 99.5}, "sites": [["Na", "2i", 0.0514, 0.0811, 0.2882], ["Na", "2i", 0.2659, 0.2293, 0.9786], ["Na", "2i", 0.4322, 0.268, 0.6638], ["B", "2i", 0.0989, 0.731, 0.2463], ["B", "2i", 0.1586, 0.4504, 0.2936], ["B", "2i", 0.1881, 0.4947, 0.725], ["B", "2i", 0.2729, 0.8708, 0.0487], ["B", "2i", 0.2886, 0.8468, 0.527], ["B", "2i", 0.4021, 0.9538, 0.8086], ["B", "2i", 0.4888, 0.3052, 0.3061], ["O", "2i", 0.045, 0.5946, 0.6839], ["O", "2i", 0.0994, 0.8154, 0.1067], ["O", "2i", 0.1242, 0.3375, 0.7595], ["O", "2i", 0.1735, 0.8572, 0.3846], ["O", "2i", 0.219, 0.5979, 0.2433], ["O", "2i", 0.2396, 0.9221, 0.9052], ["O", "2i", 0.2756, 0.3315, 0.3165], ["O", "2i", 0.2837, 0.9614, 0.65], ["O", "2i", 0.3946, 0.5411, 0.7325], ["O", "2i", 0.4122, 0.7305, 0.5431], ["O", "2i", 0.4638, 0.1655, 0.1883], ["O", "2i", 0.4706, 0.8771, 0.1342]], "relaxed_in": "r²SCAN", "starting_structure": "a measured one from the Crystallography Open Database"}, "ground_state": {"method": "r²SCAN", "program": "dft", "energy_above_hull_meV_per_atom": 0, "magnetic_order": "none"}, "notes_on_the_results": {"notes": ["Every transition is moved up by 1.18 eV, which makes the least direct gap 6.80 eV, as in HSE06. The band gap in HSE06 is 6.72 eV, and without phonons nothing is absorbed between the two.", "The transition across r²SCAN's least direct gap, at Γ, is forbidden or nearly so: its Kane energy 2|p|²/m is under 0.01 eV. The first transition at that point whose mean Kane energy is 1 eV or more lies 1.55 eV higher.", "Direct absorption that is under 1 per μm, but can still matter in a thick piece, begins at the least direct gap of 6.80 eV.", "Some polarisation reaches 1 per μm at 7.25 eV, and at 7.81 eV all of them do, a spread of 0.56 eV. The first polarisation lies at 33° from c and the last at 34° from b, 90° apart.", "Up to 14 eV, the mean ε₂, smoothed, has a peak of 2.2 at 10.3 eV."]}, "run_times": {"this_property": ["HSE06 single point with band energies (44 atoms, 12 k-points, bands at 7 k-points): 53 s on 16 vCPUs (AMD EPYC).", "r²SCAN single point with independent-particle optics, 2 runs (44 atoms, 45 k-points): 23 s (1 k-point for the optics, 79 empty bands) and 9.5 min (117 empty bands) on 16 vCPUs (AMD EPYC).", "Together these used 2.9 vCPU-hours."]}}